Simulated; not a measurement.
{"formula": "Zr3Fe", "space_group": "Pnma", "property": "Bader charges", "method": {"name": "r²SCAN, with Bader's analysis of the density", "program": "our DFT code", "known_error": "In our tests on over 100 crystals, our DFT code's and VASP's mean charges of an element differed by 0.01 e in the median, and by about 0.3 e at most, in perchlorates, where our DFT code's match a calculation with all the electrons."}, "notes": ["Sites are numbered by element in the order of the structure's list, and are given only where an element's atoms differ by 0.05 e or more.", "A Bader charge is not an oxidation state: in a salt it's usually smaller, and in an alloy it also counts how the atoms share the space.", "Our own script averages the atoms' charges, and gives any maximum of the density on a bond between two like atoms of a non-metal or metalloid to those atoms.", "Electrons between the atoms, as in an electride, count as an atom's unless the density has a maximum there.", "The remaining notes are on the crystal's structure and ground state.", "r²SCAN puts the magnetic metals Cr, Fe and Co too low in energy beside many of their compounds, so one that has been made can seem unstable, most of all where that element is among its competing phases.", "r²SCAN can give a metal moments that are too large, or that the real one lacks, and can choose the wrong order."], "caution": "The crystal's structure or ground state is in some doubt; see the notes after the results.", "structure": {"cell": {"a": 6.195, "b": 9.033, "c": 5.777}, "sites": [["Zr", "4c", 0.0399, 0.25, 0.1445], ["Zr", "8d", 0.178, 0.0624, 0.6724], ["Fe", "4c", 0.3877, 0.25, 0.9321]], "relaxed_in": "r²SCAN", "starting_structure": "a calculated one from the Alexandria database"}, "values": {"mean_charges_e": {"Zr": 0.69, "Fe": -2.08}, "charges_of_unlike_sites_e": {"Zr1": 0.75, "Zr2": 0.66}, "mean_basin_volumes_Å3": {"Zr": 19.6, "Fe": 22.0}}, "ground_state": {"method": "r²SCAN", "program": "our DFT code", "energy_above_hull_meV_per_atom": 113, "magnetic_order": "antiferromagnetic"}, "notes_on_the_results": {"notes": ["The remaining notes are on the crystal's structure and ground state.", "Another structure of this formula, a measured one (COD 1527778) in space group Cmcm, lies 32 meV per atom below the crystal."]}, "run_times": {"this_property": ["Our DFT code, r²SCAN single point with Bader charges (32 atoms, 144 k-points, spin-polarised): 2.4 min on 16 vCPUs (AMD EPYC)."]}}